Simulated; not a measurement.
{"formula": "SrCdAsH", "space_group": "P6_3mc", "property": "refractive index and optical absorption", "method": {"name": "r²SCAN by independent particles, moved to HSE06's gap, without excitons, local fields, phonons or spin–orbit coupling", "program": "dft", "known_error": "In our tests on 54 crystals with direct gaps over 1.2 eV, it missed the refractive index measured below the gap by 3% on average, while Abbe numbers were about a quarter too high, and absorption near the edge was often only half the measured."}, "notes": ["The onsets share the error of HSE06's gap. In our tests on 150 semiconductors to which it gave 1 to 4 eV, HSE06 missed the measured gap by 0.3 eV on average, and was up to about 1 eV too narrow in ionic ones.", "Coordinates of k are in the reciprocal axes of the conventional cell.", "The remaining notes are on the crystal's structure and ground state.", "The gap in r²SCAN is typically 20 to 30% too narrow, by our tests."], "caution": "Some of these results are doubtful; see the notes after them.", "structure": {"cell": {"a": 4.447, "c": 10.368}, "sites": [["Sr", "2b", "1/3", "2/3", 0], ["Cd", "2a", 0, 0, 0.2443], ["As", "2b", "1/3", "2/3", 0.321], ["H", "2a", 0, 0, 0.0629]], "relaxed_in": "r²SCAN", "starting_structure": "a calculated one from the Alexandria database"}, "values": {"refractive_index_at_long_wavelengths": 2.76, "electronic_permittivity": 7.61, "refractive_index_at_589_nm": 3.19, "refractive_index_at_589_nm_by_polarisation": {"across c": 3.36, "along c": 2.84}, "birefringence_at_long_wavelengths": 0.26, "birefringence_at_589_nm": 0.513, "abbe_number": null, "onset_of_direct_absorption_at_1_per_μm_eV": 1.85, "onset_above_band_gap_eV": 0.03, "onset_of_direct_absorption_at_10_per_μm_eV": 2.9, "direct_absorption_at_589_nm_per_μm": 4.4, "efficiency_of_an_ideal_solar_cell_0.5_μm_thick_by_direct_absorption_percent": 25.2}, "ground_state": {"method": "r²SCAN", "program": "dft", "energy_above_hull_meV_per_atom": 0, "magnetic_order": "none"}, "notes_on_the_results": {"notes": ["Every transition is moved up by 0.31 eV, which makes the least direct gap 1.84 eV, as in HSE06. That is also its band gap, to within 0.02 eV.", "The transition across r²SCAN's least direct gap, at a point near k = (0.02, 0, 0), is allowed: its Kane energy 2|p|²/m is 2.42 eV, as a mean over polarisations (3.2 across c and 0.78 along c). Another strong transition lies only 0.05 eV higher, and isn't counted.", "Some polarisation reaches 1 per μm at 1.84 eV, and at 2.46 eV all of them do, a spread of 0.62 eV. By axis, it is first reached at 1.84 eV across c and 2.46 eV along c.", "Up to 9 eV, the mean ε₂, smoothed by 0.1 eV, has a peak of 15 at 4.1 eV.", "Light of 589 nm lies above the direct gap, so the index there is the real part of a complex one, which we haven't tested and which can change fast with the wavelength. The mean index rises by 0.1152 from 656 to 486 nm, for an Abbe number of 19.0, which doesn't count, since the crystal absorbs at or near those wavelengths.", "Sunlight (AM1.5G) offers 19.0 mA/cm² above the band gap of 1.82 eV, of which a film 500 nm thick on a mirror, with no reflection at its front, absorbs 18.0. With only the radiative loss of a perfect absorber with that gap, a film's efficiency would be 25.2%.", "Spin–orbit coupling, which is left out, narrows the band gap by 0.07 eV, and may move the onsets by as much."]}, "run_times": {"this_property": ["HSE06 single point with band energies (8 atoms, 108 k-points, bands at 3 k-points): 30 s on 16 vCPUs (AMD EPYC).", "r²SCAN single point with independent-particle optics (8 atoms, 147 k-points, 90 bands, k·p interpolation between the k-points): 32 s on 4 vCPUs (AMD EPYC).", "r²SCAN single point with independent-particle optics (8 atoms, 147 k-points, 1 k-point for the optics, 24 empty bands): 12 s on 4 vCPUs (AMD EPYC).", "Together these used 11 vCPU-minutes."]}}